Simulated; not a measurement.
{"formula": "NbCoGa", "space_group": "P6_3/mmc", "property": "relaxed structure and formation energy", "method": {"name": "r²SCAN", "program": "dft", "known_error": "On magnetic metals in our tests, it missed measured formation enthalpies by 0.08 eV per atom and volumes by 2% on average. Its competing phases and elements may have used any of our builds. Put on one zero, their energies agreed within 0.13 meV per atom in nine of ten, but about one magnetic run in fifty ended in another state."}, "notes": ["A learned potential took the relaxation's first steps, and DFT finished it. No distortion of lower symmetry was looked for, except any that an order of spins or orbitals brings, so the crystal may be unstable against one.", "The hull is built from a list of measured and predicted phases of these elements, in the same method. Most of those were relaxed by a learned potential and then loosely by DFT, which in a few left the potential's cell as it was.", "In our tests the cohesive energies of 22 transition metals missed by 0.4 eV per atom on average, and a compound carries its elements' errors in proportion.", "The states at the Fermi level are averaged over about 0.1 eV.", "The formation energy is relative to bcc Nb, ferromagnetic fcc Co (lower in r²SCAN than its usual form) and α-Ga.", "r²SCAN puts the magnetic metals Cr, Fe and Co too low in energy beside many of their compounds, so one that has been made can seem unstable, most of all where that element is among its competing phases. In our tests, the formation energies of CoSb, Co₂P, Zr₂Co, HfCo₂, FeGe, FeSi and Cr₃Si lay about 0.1 to 0.2 eV per atom above measured ones, but those of Pt's alloys with Cr or Fe (CrPt₃, FePt, FePt₃ and Fe₃Pt) lay about as far below.", "r²SCAN can give a metal moments that are too large, or that the real one lacks, and can choose the wrong order."], "caution": "Some of these results are doubtful; see the notes after them.", "values": {"formation_energy_eV_per_atom": -0.249, "energy_above_hull_meV_per_atom": 124, "cohesive_energy_eV_per_atom": 4.92, "band_gap_eV": 0.0, "states_at_fermi_level_per_eV_per_atom": 0.58, "unenhanced_sommerfeld_coefficient_mJ_per_K2_per_mol_of_atoms": 1.37, "density_g_per_cm3": 8.63, "volume_Å3_per_atom": 14.2, "magnetic_order": "antiferromagnetic", "kind_of_order_is_decided_in_this_method": true, "net_moment_μB_per_formula_unit": 0.0, "dimensions_of_bonding": 3, "is_polar": false, "nearest_neighbours_Å": {"Co–Ga": 2.44, "Nb–Nb": 2.75}, "neighbours": {"Nb": "2 Nb at 2.75 Å, 6 Co at 2.80 Å and 6 Ga at 2.80 Å", "Co": "5 Ga (3 at 2.44 and 2 at 2.75 Å) and 6 Nb at 2.80 Å", "Ga": "5 Co (3 at 2.44 and 2 at 2.75 Å) and 6 Nb at 2.80 Å"}, "shortest_distances_of_other_pairs_Å": {"Co–Co": 3.68, "Ga–Ga": 3.68}, "lowest_mixture_of_other_formulas": [{"formula": "Co2NbGa", "space_group": "Fm-3m", "share_of_atoms": 0.593, "formation_energy_eV_per_atom": -0.344, "structure_is_from": "the Materials Project"}, {"formula": "Nb2CoGa3", "space_group": "P6_3/mmc", "share_of_atoms": 0.222, "formation_energy_eV_per_atom": -0.386, "structure_is_from": "Alexandria"}, {"formula": "Nb3Ga2", "space_group": "P4/mbm", "share_of_atoms": 0.185, "formation_energy_eV_per_atom": -0.449, "structure_is_from": "the Materials Project"}], "energy_above_that_mixture_meV_per_atom": 124}, "structure": {"cell": {"a": 4.23, "c": 5.5}, "sites": [["Nb", "2a", 0, 0, 0], ["Co", "2c", "1/3", "2/3", 0.25], ["Ga", "2d", "1/3", "2/3", 0.75]], "relaxed_in": "r²SCAN", "before_relaxation": {"source": "a calculated one from the Alexandria database", "space_group": "P6_3/mmc", "cell": {"a": 4.292, "c": 5.36}, "sites": [["Nb", "2a", 0, 0, 0], ["Co", "2c", "1/3", "2/3", 0.25], ["Ga", "2d", "1/3", "2/3", 0.75]]}}, "notes_on_the_results": {"notes": ["Another structure of this formula, one from Alexandria in space group P-62m, lies 67 meV per atom below the crystal. That structure has a formation energy of −0.317 eV per atom and 14.1 Å³ per atom, and is listed with 9 atoms in its primitive cell. On its own mesh of k-points, that structure's gap is zero in r²SCAN.", "In its magnetic order, a distortion strains the crystal by up to 0.4% and shifts atoms by up to 0.02 Å, which is averaged out in the structure that is given."]}, "run_times": {"relaxation_and_ground_state": ["The learned potential PET-OMat, first guess at the structure, which DFT may not use (6 atoms): 13 s on 4 vCPUs (AMD EPYC).", "r²SCAN single point, 9 runs: from 7 s (6 atoms, 567 k-points, light settings) to 23 s (6 atoms, 1,296 k-points, spin-polarised) on 4 vCPUs, summing to 2.1 min.", "r²SCAN single point, 5 runs (12 atoms, spin-polarised): from 10 s (350 k-points, light settings) to 16 s (432 k-points, light settings) on 16 vCPUs (AMD EPYC), summing to 60 s.", "r²SCAN relaxation, 4 runs (spin-polarised): from 11 s (6 atoms, 1,296 k-points, 6 steps) to 45 s (12 atoms, 288 k-points, 6 steps) on 16 vCPUs (Intel Xeon), summing to 89 s.", "r²SCAN single point with band energies (12 atoms, 504 k-points, bands at 240 k-points, spin-polarised): 20 s on 16 vCPUs (AMD EPYC).", "Together these used 54 vCPU-minutes."]}}